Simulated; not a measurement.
{"formula": "Zr6Co5Ni", "space_group": "Immm", "property": "plasma frequency and Fermi velocity", "method": {"name": "r²SCAN", "program": "The DFT code and BoltzTraP2 26.3.1", "known_error": "In our tests on 28 metals, its plasma frequencies missed the measured ones by 13% in the median and were mostly too high, most of all in the magnets Fe and FeSn, at 1.7 and 2.6 times the measured."}, "notes": ["BoltzTraP2 interpolated the bands from 9786 irreducible k-points. The sums over the Fermi surface are at 300 K, without spin–orbit coupling. The plasma frequency is Drude's, unscreened. All electrons are taken to have one mean free path λ, which isn't calculated. Correlations that make electrons heavier are left out.", "These are the figures of the magnetic order that is given, and can change much with that order.", "The remaining notes are on the crystal's structure and ground state.", "r²SCAN puts the magnetic metals Cr, Fe and Co too low in energy beside many of their compounds, so one that has been made can seem unstable, most of all where that element is among its competing phases.", "r²SCAN can give a metal moments that are too large, or that the real one lacks, and can choose the wrong order."], "values": {"plasma_frequency_eV": 3.79, "rms_fermi_velocity_1e5_m_per_s": 3.85, "resistivity_times_mean_free_path_1e-16_ohm_m2": 14.4, "lowest_plasma_frequency_eV": 3.49, "highest_plasma_frequency_eV": 4.02, "resistivity_times_mean_free_path_along_best_axis_1e-16_ohm_m2": 12.6, "resistivity_times_mean_free_path_along_worst_axis_1e-16_ohm_m2": 17.7, "spin_polarisation_of_current_percent": 38}, "structure": {"cell": {"a": 4.542, "b": 6.406, "c": 13.625}, "sites": [["Zr", "4g", 0, 0.2503, 0], ["Zr", "8l", 0, 0.2494, 0.3335], ["Co", "2b", 0, 0.5, 0.5], ["Co", "4i", 0, 0, 0.1657], ["Co", "4j", 0.5, 0, 0.3334], ["Ni", "2c", 0.5, 0.5, 0]], "relaxed_in": "r²SCAN", "starting_structure": "a calculated one from the Alexandria database"}, "ground_state": {"method": "r²SCAN", "program": "dft", "energy_above_hull_meV_per_atom": 32, "magnetic_order": "ferrimagnetic"}, "notes_on_the_results": {"notes": ["The plasma frequency is 4.02 eV along b, 3.84 along a and 3.49 along c, with a root mean square of 3.79.", "The resistivity times λ is 12.6 × 10⁻¹⁶ Ω m² along b, 13.7 along a and 17.7 along c, with a harmonic mean of 14.4.", "The mean plasma frequency is 3.15 eV for the majority spin and 2.11 eV for the minority spin, which add in squares. In these sums the two spins have 0.39 and 0.22 states per eV and atom, with root-mean-square velocities of 3.99 and 3.59 × 10⁵ m/s. With one relaxation time, the current's spin polarisation is 38%, in favour of the majority spin."]}, "run_times": {"this_property": ["r²SCAN single point with band energies, 42 runs (12 atoms, 480 k-points, spin-polarised): from 31 s (bands at 77 k-points) to 1.7 min (bands at 413 k-points) on 16 vCPUs, summing to 36 min.", "BoltzTraP2, band interpolation and Boltzmann transport, 4 runs (12 atoms): from 6 s (16 bands, 77 irreducible k-points) to 13 s (17 bands, 1,178 irreducible k-points) on 4 vCPUs (AMD EPYC), summing to 32 s.", "BoltzTraP2, band interpolation and Boltzmann transport, 2 runs (12 atoms, 18 bands): 41 s (3,306 irreducible k-points) and 6.7 min (9,786 irreducible k-points) on 32 vCPUs (AMD EPYC).", "Together these used 14 vCPU-hours."]}}